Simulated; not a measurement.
{"formula": "CaCu2O4", "space_group": "I4_1/amd", "property": "Bader charges", "method": {"name": "r²SCAN, with Bader's analysis of the density", "program": "our DFT code", "known_error": "In our tests on over 100 crystals, our DFT code's and VASP's mean charges of an element differed by 0.01 e in the median, and by about 0.3 e at most, in perchlorates, where our DFT code's match a calculation with all the electrons."}, "notes": ["A Bader charge is not an oxidation state: in a salt it's usually smaller, and in an alloy it also counts how the atoms share the space.", "Our own script averages the atoms' charges, and gives any maximum of the density on a bond between two like atoms of a non-metal or metalloid to those atoms.", "The remaining notes are on the crystal's structure and ground state.", "In our tests on oxides and fluorides of Cu or Ag that is beyond divalent, the gap in r²SCAN was typically 45 to 65% narrower than HSE06's, which may itself be too wide."], "values": {"mean_charges_e": {"Ca": 1.62, "Cu": 1.29, "O": -1.05}, "mean_basin_volumes_Å3": {"Ca": 13.4, "Cu": 10.0, "O": 14.5}}, "structure": {"origin_choice": 2, "cell": {"a": 5.434, "c": 12.367}, "sites": [["Ca", "4a", 0, 0.75, 0.125], ["Cu", "8d", 0, 0, 0.5], ["O", "16h", 0, 0.0276, 0.2599]], "relaxed_in": "r²SCAN", "starting_structure": "a calculated one from the Materials Project"}, "ground_state": {"method": "r²SCAN", "program": "our DFT code", "energy_above_hull_meV_per_atom": 138, "magnetic_order": "none"}, "notes_on_the_results": {"notes": ["The remaining notes are on the crystal's structure and ground state.", "The crystal lies 138 meV per atom above another structure of this formula, one from the Materials Project in space group I4_1/a."]}, "run_times": {"this_property": ["Our DFT code, r²SCAN single point with Bader charges (14 atoms, 200 k-points): 14 s on 4 vCPUs (AMD EPYC)."]}}